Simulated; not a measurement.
{"formula": "Y4CuAu3", "space_group": "Pmm2", "property": "relaxed structure and formation energy", "method": {"name": "r²SCAN", "program": "our DFT code", "known_error": "On alloys and other crystals with few anions or none in our tests, it missed measured formation enthalpies by 0.05 eV per atom and volumes by 1.5% on average. Its competing phases and elements may have used any of our builds. Put on one zero, their energies agreed within 0.13 meV per atom in nine of ten, but about one magnetic run in fifty ended in another state."}, "notes": ["A learned potential took the relaxation's first steps, and DFT finished it. No distortion of lower symmetry was looked for, except any that an order of spins or orbitals brings, so the crystal may be unstable against one.", "The values with spin–orbit coupling rest on a further run, with no atom moved. All the others leave it out. In our tests on six compounds, our DFT code and VASP differed by 0.01 eV per atom on average in the coupling's effect on the formation energy.", "The hull is built from a list of measured and predicted phases of these elements, in the same method. Most of those were relaxed by a learned potential and then loosely by DFT, which in a few left the potential's cell as it was.", "In our tests the cohesive energies of 22 transition metals missed by 0.4 eV per atom on average, and a compound carries its elements' errors in proportion.", "The states at the Fermi level are averaged over about 0.1 eV.", "A label such as Y1 counts that element's sites, in the structure's order.", "The formation energy is relative to hcp Y (ferromagnetic in r²SCAN, unlike the real metal; the moments lower that metal by about 40 meV per Y atom), fcc Cu and fcc Au.", "Our list of phases has no other structure of this formula, so none was compared."], "structure": {"cell": {"a": 3.737, "b": 4.603, "c": 10.835}, "sites": [["Y", "1a", 0, 0, 0], ["Y", "1b", 0, 0.5, 0.2827], ["Y", "1c", 0.5, 0, 0.508], ["Y", "1d", 0.5, 0.5, 0.7793], ["Cu", "1a", 0, 0, 0.7217], ["Au", "1b", 0, 0.5, 0.5647], ["Au", "1c", 0.5, 0, 0.2306], ["Au", "1d", 0.5, 0.5, 0.0549]], "relaxed_in": "r²SCAN", "before_relaxation": {"source": "a calculated one from the Alexandria database", "space_group": "Pmm2", "cell": {"a": 3.736, "b": 4.653, "c": 10.934}, "sites": [["Y", "1a", 0, 0, 0], ["Y", "1b", 0, 0.5, 0.2845], ["Y", "1c", 0.5, 0, 0.5087], ["Y", "1d", 0.5, 0.5, 0.7811], ["Cu", "1a", 0, 0, 0.7238], ["Au", "1b", 0, 0.5, 0.5652], ["Au", "1c", 0.5, 0, 0.2319], ["Au", "1d", 0.5, 0.5, 0.0555]]}}, "values": {"formation_energy_eV_per_atom": -0.774, "energy_above_hull_meV_per_atom": 5, "cohesive_energy_eV_per_atom": 4.6, "band_gap_eV": 0.0, "states_at_fermi_level_per_eV_per_atom": 0.72, "unenhanced_sommerfeld_coefficient_mJ_per_K2_per_mol_of_atoms": 1.71, "density_g_per_cm3": 9.0, "volume_Å3_per_atom": 23.3, "magnetic_order": "none", "formation_energy_with_spin_orbit_eV_per_atom": -0.807, "band_gap_with_spin_orbit_eV": 0.0, "states_at_fermi_level_with_spin_orbit_per_eV_per_atom": 0.7, "dimensions_of_bonding": 3, "is_polar": true, "nearest_neighbours_Å": {"Cu–Au": 2.86, "Y–Cu": 2.97, "Y–Au": 2.98, "Au–Au": 2.99}, "neighbours": {"Y1": "1 Cu at 3.02 Å and 6 Au (4 at 3.02 and 2 at 3.12 Å)", "Y2": "7 Au (4 at 3.02, 1 at 3.06 and 2 at 3.10 Å)", "Y3": "2 Cu at 2.97 Å and 5 Au (1 at 3.01 and 4 at 3.03 Å)", "Y4": "3 Au (2 at 2.98 and 1 at 2.99 Å) and 4 Cu at 3.03 Å", "Cu": "2 Au at 2.86 Å and 7 Y (2 at 2.97, 1 at 3.02 and 4 at 3.03 Å)", "Au1": "2 Cu at 2.86 Å and 7 Y (2 at 2.98, 4 at 3.03 and 1 at 3.06 Å)", "Au2 and Au3": "2 Au at 2.99 Å and 7 Y at 2.99 to 3.12 Å"}, "shortest_distances_of_other_pairs_Å": {"Y–Y": 3.73, "Cu–Cu": 3.74}, "lowest_mixture_of_other_formulas": [{"formula": "YAu", "space_group": "Cmcm", "share_of_atoms": 0.75, "formation_energy_eV_per_atom": -0.957, "structure_is_from": "the Materials Project"}, {"formula": "YCu", "space_group": "Pnma", "share_of_atoms": 0.25, "formation_energy_eV_per_atom": -0.242, "structure_is_from": "the Materials Project"}], "energy_above_that_mixture_meV_per_atom": 5}, "notes_on_the_results": {"notes": ["The relaxed crystal is itself among the listed phases, one from Alexandria.", "No lower state came from starting with parallel or opposed spins."]}, "run_times": {"relaxation_and_ground_state": ["The learned potential PET-MAD, first guess at the structure, which DFT may not use (8 atoms): 9 s on 4 vCPUs (AMD EPYC).", "Our DFT code, r²SCAN single point, 13 runs (8 atoms): from 13 s (168 k-points, light settings) to 38 s (480 k-points) on 4 vCPUs (AMD EPYC), summing to 6.0 min.", "Our DFT code, r²SCAN relaxation, 2 runs (8 atoms): 11 s (210 k-points, 4 steps) and 19 s (480 k-points, 5 steps) on 16 vCPUs (AMD EPYC).", "Our DFT code, r²SCAN single point with band energies (8 atoms, 252 k-points, bands at 228 k-points): 16 s on 16 vCPUs (AMD EPYC).", "Our DFT code, r²SCAN single point with density of states (8 atoms, 120 k-points, 960-point k-mesh for the density of states): 14 s on 16 vCPUs (AMD EPYC).", "Our DFT code, r²SCAN+SOC single point with density of states (8 atoms, 120 k-points, 960-point k-mesh for the density of states): 35 s on 16 vCPUs (AMD EPYC).", "Together these used 50 vCPU-minutes."]}}